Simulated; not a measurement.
{"formula": "Sr2RhSnO6", "space_group": "P2_1/c", "property": "effective masses", "method": {"name": "r²SCAN without spin–orbit coupling or phonons, as the bare bands' conductivity masses, averaged over each edge's carriers at 300 K", "program": "The DFT code and BoltzTraP2 26.3.1", "known_error": "We have no test on magnets or on bands as narrow as its electrons' and holes', whose masses depend strongly on the functional, and whose real carriers often hop as small polarons."}, "notes": ["A carrier's mass is the harmonic mean over directions.", "The distance to the next band is the least at one k-point, among the states within 0.1 eV of the edge.", "Spin–orbit coupling on its heavy atoms can change the masses markedly.", "The moments are held in their order, which a real crystal may have lost at 300 K. Another order, even of nearly the same energy, can halve or double a heavy mass.", "The remaining notes are on the crystal's structure and ground state.", "The magnetic orders were compared without spin–orbit coupling, which is strong on Rh, and can change which is lowest.", "r²SCAN can choose the wrong magnetic order, or give one to a crystal that really has none."], "caution": "Some of these results are doubtful; see the notes after them.", "structure": {"cell": {"a": 5.66, "b": 5.637, "c": 9.79, "beta": 125.53}, "sites": [["Sr", "4e", 0.2453, 0.0278, 0.7499], ["Rh", "2a", 0, 0, 0], ["Sn", "2d", 0.5, 0, 0.5], ["O", "4e", 0.1787, 0.2189, 0.4692], ["O", "4e", 0.2484, 0.7153, 0.4642], ["O", "4e", 0.3097, 0.0087, 0.2461]], "relaxed_in": "r²SCAN", "starting_structure": "a calculated one from the Alexandria database"}, "values": {"electron_mass_mₑ": 5.1, "electron_masses_by_direction_mₑ": {"at 4° from c": 3.1, "at 4° from the normal to the bc plane": 6.8, "along b": 8.2}, "electron_density_of_states_mass_mₑ": 4.2, "effective_density_of_conduction_states_at_300_K_per_cm3": 2.1e+20, "distance_to_the_next_conduction_band_of_its_spin_eV": 0.06, "hole_mass_mₑ": 5.4, "hole_masses_by_direction_mₑ": {"along b": 4.3, "at 6° from c": 4.5, "at 6° from the normal to the bc plane": 10}, "hole_density_of_states_mass_mₑ": 7.0, "effective_density_of_valence_states_at_300_K_per_cm3": 4.7e+20, "distance_to_the_next_valence_band_of_its_spin_eV": 0.0}, "ground_state": {"method": "r²SCAN", "program": "dft", "energy_above_hull_meV_per_atom": 43, "magnetic_order": "antiferromagnetic"}, "notes_on_the_results": {"notes": ["The gap of these bands, 0.15 eV, is well under HSE06's, 1.52, but HSE06 can overstate the gaps of such compounds, so either may be the nearer.", "The real crystal may be a metal, without these band edges.", "The magnetic cell is twice as large as the crystal's primitive cell. That folds the bands, so the next band can be the same one, brought from another wavevector.", "The remaining notes are on the crystal's structure and ground state.", "The ground state's band edges weren't searched for again with spin–orbit coupling, so its gap with that may be too wide.", "Without a U, the gap in r²SCAN of a compound with moments on an open d shell can be several times too narrow."]}, "run_times": {"this_property": ["r²SCAN single point with band energies, 6 runs (40 atoms, 200 k-points, spin-polarised): from 61 s (bands at 1 k-point) to 3.6 min (bands at 320 k-points) on 16 vCPUs (AMD EPYC), summing to 13 min.", "BoltzTraP2, band interpolation and Boltzmann transport (40 atoms, 20 bands, 333 irreducible k-points): 11 s on 4 vCPUs (AMD EPYC).", "Together these used 3.4 vCPU-hours."]}}